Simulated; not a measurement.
{"fragment": "CH3", "formula": "CH3", "covered_by": "F*, 12 in the cell, or 11.9 a nm²", "face": "Rh(111)", "about": "Part of a network of reactions for the thermal atomic layer deposition of Rh on itself. The slab was cut from the crystal at rev-vdW-DF2's lattice (a = 3.811 Å), and is 6.6 Å thick, with its lowest 50% of atoms held. In rev-vdW-DF2's tests of this slab with Cl, CO and an adatom, a finer k-mesh than the energies' moved an energy of adsorption by up to 0.01 eV (0.6%), a wider cell (where the site was the same) by 0.04 eV (2.1%), and more held layers by 0.06 eV (3.0%), where the percentages are of those energies' mean size. The clean slab has no moment in rev-vdW-DF2, but r²SCAN+rVV10 has a magnetic state that is 3 meV an atom lower, which isn't used.", "method": "Plane-wave PAW DFT in our DFT code. rev-vdW-DF2 made the structures and vibrations, from starts that learned potentials proposed, and r²SCAN+rVV10, optB88-vdW and RPBE are single points on those structures. optB88-vdW is close kin to rev-vdW-DF2, so their agreement shows little. RPBE has no dispersion, so it binds large fragments too weakly, to the slab and to each other. A star marks what is adsorbed. Energies are electronic, with no zero-point energy unless they say so. PET-MAD ran with D3 dispersion. The slab is Rh64, with its lowest 32 atoms held, in a cell of 1.01 nm² by 22.5 Å, with a dipole correction. Its k-mesh is 2×2 shifted for structures and 3×3 shifted for energies, which are extrapolated from a Gaussian smearing of 0.2 eV. Each energy had a search for lower electronic states. rev-vdW-DF2's also tested for a magnet, and the other methods have spin only where it found one. In a bond or a structure the slab's atoms are marked (s) and the layer's (l), and z is from the slab's highest atom under the layer alone. Atoms count as bonded within 1.22 times the sum of their covalent radii plus 0.1 Å, and hollows of different stacking aren't told apart. Wavenumbers are with the slab held still, so by the reduced mass the stretch of a bond to one of its atoms is too low, by up to about half where that atom is much the lighter. The layer is held still too, so the stretch of a heavy atom's bond to one of its light atoms can be several times too low. The layer's copies are spectators, and whatever the equation names is added to them. Every structure has that same count, which stay whole on the slab but are arranged anew, and its energy is taken against the layer alone, as its own search arranged it, which needn't be the lowest way. What is added can squeeze the spectators into the rest of a small cell, which can cost more than on a wide face at this coverage. Only a metal atom that is added, bare or in a complex, may bond to spectators, and not if one of its ligands is their like. Any other bond to one counts as another species, and so as another step. Whether such a layer would form, or last at a process's temperature, isn't tested here.", "the_layer_alone_in_rev-vdW-DF2": {"copies_by_their_bonds": {"F to 2 Rh": 6, "F to 1 Rh": 4, "F to 3 Rh": 2}}, "known_errors": ["Against 9 binding energies of H, O and small molecules on Ru, Rh and Ir, derived from measurements, the mean absolute error was 0.33 eV (29% of the mean size) in rev-vdW-DF2, 0.49 (43%) in r²SCAN+rVV10, 0.33 (29%) in optB88-vdW and 0.29 (25%) in RPBE. In rev-vdW-DF2, all of them were too strong. RPBE's error is mostly that of NH₃ and two alkanes, which it binds too weakly or not at all. In rev-vdW-DF2, 7 differences between them of over 0.2 eV (0.61 on average) were 25% off, and 100% had the right sign. So rev-vdW-DF2 missed our pass mark (0.2 eV and 25%, with differences under 50% off and 85% right in sign). Trends between faces are barely tested. No measured case had a halogen, a precursor or a large ligand, or was on Mo or a compound.", "That check is of clean faces. Among spectators only two values were checked, water's binding among O on Ru and CO's barrier to burning among O on Rh (with 0.44 of a layer, against the measured 0.5), and the mean absolute error was 0.18 eV (20% of the mean size) in rev-vdW-DF2, 0.33 (37%) in r²SCAN+rVV10, 0.18 (21%) in optB88-vdW and 0.27 (30%) in RPBE. These are too few for a pass.", "A lower arrangement may exist. A fragment that is no step's reactant has seldom had such a start.", "Of 161 random states and tops on covered faces, a search twice as long from another seed found one lower by over 0.1 eV for 29 (18%), by 1.12 eV at most, and only a higher one for 25. It found one for 1 of the 2 that had none.", "In 14 random cases with no spin in the narrower cells, VASP's r²SCAN+rVV10 gave the saddles' heights over their two ends within 0.008 eV of this program's on average (1.0% of their mean size), and 0.04 eV at worst."], "search": "The learned potential PET-MAD relaxed 72 starts, and then 32 changes to the lowest. Some were set aside, as it bonded to a spectator (27 starts). Another learned potential relaxed the lowest again. DFT relaxed 5 of the proposed structures.", "reaction": "CH3(g) → CH3*", "its_energy_eV": {"covered": {"rev-vdW-DF2": -1.86, "r²SCAN+rVV10": -1.75, "optB88-vdW": -1.83, "RPBE": -0.98, "range": "0.88 eV, 55% of their mean size (0.11 eV without RPBE)", "signs": "agree"}, "clean": {"rev-vdW-DF2": -2.13, "r²SCAN+rVV10": -2.13, "optB88-vdW": -1.99, "RPBE": -1.41}}, "rise_from_the_clean_face_eV": {"rev-vdW-DF2": 0.27, "r²SCAN+rVV10": 0.38, "optB88-vdW": 0.16, "RPBE": 0.43, "range": "0.27 eV, 87% of their mean size (0.22 eV without RPBE)", "signs": "agree"}, "in_rev-vdW-DF2": {"bonded": "C to 1 Rh", "bonded_on_the_clean_face": "C to 3 Rh", "bonds_to_the_slab_Å": {"C1–Rh(s)": [2.1]}, "own_bonds_Å": {"C1–H2": 1.1, "C1–H3": 1.1, "C1–H4": 1.1}, "bader_charge_e": 0.16, "bader_charges_e": {"C1": -0.16, "H2": 0.09, "H3": 0.13, "H4": 0.09}, "work_function_eV": {"the_layer_alone": 8.14, "with_it": 7.85}, "wavenumbers_cm-1": "96 200 240 421 675 697 1142 1319 1328 2940 3065 3080", "to_the_nearest_spectators_Å": ["H2–F(l) 2.20", "H4–F(l) 2.21", "H3–F(l) 2.22"], "structure_Å": "C1 0.00 0.00 2.11; H2 0.00 1.06 2.40; H3 0.91 -0.52 2.42; H4 -0.91 -0.53 2.40; Rh(s) 0.17 -0.10 0.03; F(l) 1.57 2.51 1.84; F(l) -1.38 -2.62 1.84; F(l) 3.01 -0.02 1.88"}, "run_times": ["a search for a fragment's layers with the learned potential PET-MAD (88 atoms): 1,709 s on 16 vCPUs (AMD EPYC).", "anneals by molecular dynamics, and relaxations with a learned potential, and not DFT (76 atoms): 104 s on one shared H100.", "relaxations with a learned potential, and not DFT, 2 runs (76 to 80 atoms): 1 to 2 s each on one shared H100.", "rev-vdW-DF2 relaxation of a slab in our DFT code, 9 runs (76 to 80 atoms): 58 to 173 s each on 16 vCPUs (AMD EPYC, Intel Xeon).", "rev-vdW-DF2 single point on a slab in our DFT code, with a search for lower electronic states, 3 runs (76 to 80 atoms): 21 to 711 s each on 16 vCPUs (AMD EPYC, Intel Xeon).", "a search for a fragment's poses with the learned potential PET-MAD (68 atoms): 104 s on 16 vCPUs (AMD EPYC).", "a search for a fragment's poses among spectators with the learned potential PET-MAD (80 atoms): 237 s on 16 vCPUs (AMD EPYC).", "r²SCAN+rVV10 single point on a slab in our DFT code, with a search for lower electronic states, 2 runs (76 to 80 atoms): 120 to 182 s each on 16 vCPUs (AMD EPYC).", "optB88-vdW single point on a slab in our DFT code, with a search for lower electronic states, 2 runs (76 to 80 atoms): 36 to 191 s each on 16 vCPUs (AMD EPYC, Intel Xeon).", "RPBE single point on a slab in our DFT code, with a search for lower electronic states, 2 runs (76 to 80 atoms): 35 to 53 s each on 16 vCPUs (AMD EPYC).", "rev-vdW-DF2 force constants of an adsorbate by finite differences in our DFT code (80 atoms): 810 s on 16 vCPUs (Intel Xeon)."]}